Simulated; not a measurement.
{"formula": "Mg3Ni2Ga3", "space_group": "Cmcm", "property": "orbital make-up of the electronic states", "method": {"name": "r²SCAN, with Löwdin's projections of the states", "program": "our DFT code", "known_error": "In our tests on 61 crystals, our DFT code and VASP agreed within 0.05 eV on a centre and 1 point on a share nine times in ten, but another choice of orbitals often changes a share by 10 to 60% of itself, and typically moves a centre by 0.1 eV, or by 0.3 for an early metal's d and 0.7 for a metal's p."}, "notes": ["Our DFT code projects the states on free atoms' orbitals, made orthogonal by Löwdin's method, and our own script averages over energy, so counts and shares are approximate.", "A shell's centre is the mean energy of the middle 80% of its filled states, over all its element's atoms, and its marks are the means around their 10% and 90% points. Its count includes its share of the bonds, so a formally empty shell has one too.", "Energies are from the Fermi level, and states are counted down to −12 eV, or −17 for Ga 4s and Ga 4p. A shell may have gaps between its marks, so its centre is a mean and needn't be a level. Weight in a distant band can pull a mark far out, and the centre too.", "Densities of states are of both spins, and are converged to about 5%, except beside narrow peaks and in dips. Those at the Fermi level are averaged over about 0.1 eV, so beside a steep edge they take in its tail.", "The rest of the states lies in shells that aren't named, such as most elements' outer s, or in no orbital, as between the atoms. Most metals' empty p shells aren't projected on, so their neighbours' counts and shares take in part of that weight."], "values": {"filled_shells": {"Ni 3d": {"electrons_per_atom": 9.0, "centre_eV": -1.93, "lower_mark_eV": -3.1, "upper_mark_eV": -1.0}, "Ga 4s": {"electrons_per_atom": 1.5, "centre_eV": -6.55, "lower_mark_eV": -9.1, "upper_mark_eV": -2.3}, "Ga 4p": {"electrons_per_atom": 2.9, "centre_eV": -2.96, "lower_mark_eV": -6.5, "upper_mark_eV": -0.5}}, "states_at_the_fermi_level_per_eV_per_atom": 0.38, "mean_states_per_eV_per_atom_in_ranges_from_the_fermi_level": {"−1.5 to 0 eV": 0.59, "−0.3 to 0 eV": 0.42, "0 to 0.3 eV": 0.33, "0 to 1.5 eV": 0.32}, "shares_at_the_fermi_level_percent": {"Ga 4p": 51, "Ni 3d": 27, "Ga 4s": 7, "the rest": 15}, "states_at_the_fermi_level_per_eV_per_atom_of_its_element": {"Ni 3d": 0.41, "Ga 4s": 0.067, "Ga 4p": 0.51}}, "structure": {"cell": {"a": 4.087, "b": 9.594, "c": 13.312}, "sites": [["Mg", "4c", 0, 0.1395, 0.25], ["Mg", "8f", 0, 0.4247, 0.1104], ["Ni", "8f", 0, 0.2887, 0.602], ["Ga", "4c", 0, 0.8437, 0.25], ["Ga", "8f", 0, 0.1292, 0.0389]], "relaxed_in": "r²SCAN", "starting_structure": "a calculated one from the Alexandria database"}, "ground_state": {"method": "r²SCAN", "program": "our DFT code", "energy_above_hull_meV_per_atom": 55, "magnetic_order": "none"}, "notes_on_the_results": {"notes": ["Within 1.5 eV of the Fermi level the density of states, per eV and atom and averaged over about 0.1 eV, is highest (1.27) at the lower end of that range. Within 1.5 eV of the Fermi level it is lowest (0.28) at +1.30 eV."]}, "run_times": {"this_property": ["Our DFT code, r²SCAN single point with density of states (16 atoms, 300 k-points, 1,620-point k-mesh for the density of states): 95 s on 16 vCPUs (Intel Xeon)."]}}